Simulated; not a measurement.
{"formula": "Ca2Mg2GeSi", "space_group": "P4mm", "property": "point defect", "of": {"defect": "Li on Ca's site", "site": ["Ca", "1b", 0.5, 0.5, 0.3086]}, "method": {"name": "HSE06 supercell at one k-point, with the atoms held where r²SCAN left them after a search in PBEsol, and corrected for its size", "program": "VASP 6.6.1, with our DFT code for the band gap and the permittivities, and pydefect 0.10.1 for the correction"}, "notes": ["Only the nearest neighbours are listed, so longer bonds may be left out.", "A shallow level's depth isn't the hybrid's own, since the model takes its mass and permittivity from the study in r²SCAN."], "caution": "Some of these results are doubtful; see the notes after them.", "structure": {"cell": {"a": 4.391, "c": 7.295}, "sites": [["Ca", "1a", 0, 0, 0], ["Ca", "1b", 0.5, 0.5, 0.3086], ["Mg", "2c", 0.5, 0, 0.6554], ["Ge", "1a", 0, 0, 0.4214], ["Si", "1b", 0.5, 0.5, 0.8853]], "relaxed_in": "r²SCAN", "starting_structure": "a calculated one from the Open Quantum Materials Database"}, "values": {"host_band_gap_eV": 0.5, "stable_charges": [0, -1], "transition_levels": [{"charges": "0/-1", "above_valence_band_eV": 0.01, "below_conduction_band_eV": 0.48, "kind": "shallow acceptor"}]}, "ground_state": {"method": "r²SCAN", "program": "our DFT code", "energy_above_hull_meV_per_atom": 24, "magnetic_order": "none"}, "notes_on_the_results": {"notes": ["Charges from +1 to −1 were calculated, in a supercell of 48 atoms whose images lie 11.4 Å apart. There, at one mean-value k-point, away from Γ, VASP relaxed nine defect structures with PBEsol, and then, with r²SCAN, the best at each charge that the defect held. A relaxation stops, often at its first step in the second functional, once it is predicted to gain under 4 meV more in the first or 8 meV in the second, and that gain is counted. One that runs out of steps may have up to 50 meV left. The size correction (after Kumagai and Oba) uses a static permittivity of 23 to 27 by axis, from our DFT code's perturbation theory with r²SCAN. That functional gives this crystal a direct gap of only 0.32 eV, so the permittivity is a rough one, from a coarse k-mesh that avoids the points of high symmetry. Of two sites it is on the one that is lowest at a charge of −1, by 0.00 eV in PBEsol. Its other charges were started only there, and on another site its levels may differ.", "VASP then ran HSE06 on two of the defect's structures and on the perfect cell, with the atoms held. Those are the states that were stable in r²SCAN or might become so, and the hybrid hasn't tested any other charge. The valence-band top is the perfect cell's highest level, moved by r²SCAN's step from its k-point to the true top, and the gap of 0.5 eV is HSE06's by our DFT code.", "As the Fermi level rises through the gap, the defect's charge goes from 0 to −1. (0/−1) is shallow: no deeper state of its hole was found, and a hydrogen-like model with a calculated band mass of 0.52 free-electron masses binds it by roughly 0.011 eV. No positive state was found to be stable in the gap.", "Counting from the valence-band top, the study from r²SCAN's energies, in the same gap, has (0/−1) shallow, about 0.011 eV from the valence-band top by a hydrogen-like model.", "At a charge of −1, it has 1 Si at 3.00 Å, 4 Ge at 3.20 to 3.34 Å and 4 Mg at 3.30 to 3.36 Å, where Ca had 1 Si at 3.09 Å, 4 Ge at 3.21 Å and 4 Mg at 3.35 Å.", "In HSE06 some of the charge is in a band at a charge of 0, so that state is left out.", "These further numbers aren't settled. A state at a charge of 0 isn't counted, since some of the charge is in a band. If it is counted, then by HSE06's own states, at 0 and −1, (0/−1) lies 0.38 eV inside the valence band. The energy of so spread a hole depends on the cell. At its one k-point, the perfect crystal's highest filled level lies 0.60 eV below the valence-band top, and the hole gains up to 0.12 eV by exchange with itself.", "The remaining notes are on the crystal's structure and ground state.", "In r²SCAN, a gap as narrow as this crystal's is often half the real one, or less."], "on_the_method": {"known_error": "Only two deep acceptors' levels were checked, which were 0.06 and 0.13 eV deeper than measured."}}, "run_times": {"this_property": ["Our DFT code, r²SCAN single point (6 atoms, 64 k-points): 7 s on 4 vCPUs (Intel Xeon).", "Our DFT code, HSE06 single point with band energies, 6 runs (6 atoms, 108 k-points): from 31 s (bands at 4 k-points) to 97 s (bands at 6 k-points) on 16 vCPUs, summing to 6.1 min.", "Our DFT code, r²SCAN single point with band energies (6 atoms, 128 k-points, bands at 4 k-points): 9 s on 4 vCPUs (Intel Xeon).", "Our DFT code, r²SCAN DFPT permittivity and Born charges with their ground state (6 atoms, 75 k-points): 3.2 min on 4 vCPUs (Intel Xeon).", "Our DFT code, r²SCAN DFPT Γ-point phonons with their ground state (6 atoms, 75 k-points): 10 min on 4 vCPUs (Intel Xeon).", "pydefect, finite-size charge corrections, 9 runs: 2 to 3 s each on 4 vCPUs (AMD EPYC), summing to 20 s.", "Its runs, timed or not, include those on the perfect crystal, and the semilocal search for the defect's structures."]}}